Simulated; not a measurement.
{"formula": "V2MoCr", "space_group": "P4/mmm", "property": "relaxed structure and formation energy", "method": {"name": "r²SCAN", "program": "dft", "known_error": "On magnetic metals in our tests, it missed measured formation enthalpies by 0.08 eV per atom and volumes by 2% on average. Its competing phases and elements may have used any of our builds. Put on one zero, their energies agreed within 0.13 meV per atom in nine of ten, but about one magnetic run in fifty ended in another state."}, "notes": ["A learned potential took the relaxation's first steps, and DFT finished it. No distortion of lower symmetry was looked for, except any that an order of spins or orbitals brings, so the crystal may be unstable against one.", "The hull is built from a list of measured and predicted phases of these elements, in the same method. Most of those were relaxed by a learned potential and then loosely by DFT, which in a few left the potential's cell as it was.", "In our tests the cohesive energies of 22 transition metals missed by 0.4 eV per atom on average, and a compound carries its elements' errors in proportion.", "The states at the Fermi level are averaged over about 0.1 eV.", "The formation energy is relative to bcc V, bcc Mo and antiferromagnetic bcc Cr.", "r²SCAN puts the magnetic metals Cr, Fe and Co too low in energy beside many of their compounds, so one that has been made can seem unstable, most of all where that element is among its competing phases. In our tests, the formation energies of CoSb, Co₂P, Zr₂Co, HfCo₂, FeGe, FeSi and Cr₃Si lay about 0.1 to 0.2 eV per atom above measured ones, but those of Pt's alloys with Cr or Fe (CrPt₃, FePt, FePt₃ and Fe₃Pt) lay about as far below.", "r²SCAN can give a metal moments that are too large, or that the real one lacks, and can choose the wrong order."], "structure": {"cell": {"a": 3, "c": 6.043}, "sites": [["V", "2g", 0, 0, 0.2554], ["Mo", "1c", 0.5, 0.5, 0], ["Cr", "1d", 0.5, 0.5, 0.5]], "relaxed_in": "r²SCAN", "before_relaxation": {"source": "a calculated one from the Alexandria database", "space_group": "P4/mmm", "cell": {"a": 2.998, "c": 6.002}, "sites": [["V", "2g", 0, 0, 0.2607], ["Mo", "1c", 0.5, 0.5, 0], ["Cr", "1d", 0.5, 0.5, 0.5]]}}, "values": {"formation_energy_eV_per_atom": -0.035, "energy_above_hull_meV_per_atom": 43, "cohesive_energy_eV_per_atom": 4.65, "band_gap_eV": 0.0, "states_at_fermi_level_per_eV_per_atom": 0.73, "unenhanced_sommerfeld_coefficient_mJ_per_K2_per_mol_of_atoms": 1.73, "density_g_per_cm3": 7.63, "volume_Å3_per_atom": 13.6, "magnetic_order": "antiferromagnetic", "kind_of_order_is_decided_in_this_method": true, "net_moment_μB_per_formula_unit": 0.0, "dimensions_of_bonding": 3, "is_polar": false, "nearest_neighbours_Å": {"V–Cr": 2.59, "V–Mo": 2.62}, "neighbours": {"V": "4 Cr at 2.59 Å, 4 Mo at 2.62 Å and 6 V (1 at 2.96, 4 at 3.00 and 1 at 3.09 Å)", "Mo": "8 V at 2.62 Å, 4 Mo at 3.00 Å and 2 Cr at 3.02 Å", "Cr": "8 V at 2.59 Å, 4 Cr at 3.00 Å and 2 Mo at 3.02 Å"}, "lowest_mixture_of_other_formulas": [{"formula": "V3Mo2", "space_group": "R-3m", "share_of_atoms": 0.6, "formation_energy_eV_per_atom": -0.121, "structure_is_by_analogy": true}, {"formula": "Cr", "share_of_atoms": 0.25}, {"formula": "V14Mo", "space_group": "P-1", "share_of_atoms": 0.15, "formation_energy_eV_per_atom": -0.04, "structure_is_from": "our own calculations"}], "energy_above_that_mixture_meV_per_atom": 43}, "notes_on_the_results": {"notes": ["Another structure of this formula, one built by analogy with a form of V₂WMo, in space group Fm-3m, lies 18 meV per atom above the crystal."]}, "run_times": {"relaxation_and_ground_state": ["The learned potential PET-OMat, first guess at the structure, which DFT may not use (4 atoms): 7 s on 4 vCPUs (AMD EPYC).", "r²SCAN single point, 6 runs (spin-polarised): from 10 s (4 atoms, 192 k-points) to 1.7 min (8 atoms, 288 k-points, light settings) on 4 vCPUs (Intel Xeon), summing to 4.3 min.", "r²SCAN relaxation (4 atoms, 810 k-points, spin-polarised, 6 steps): 36 s on 4 vCPUs (Intel Xeon).", "r²SCAN relaxation, 5 runs (spin-polarised): from 8 s (8 atoms, 324 k-points, 6 steps) to 30 s (8 atoms, 864 k-points, 5 steps) on 16 vCPUs, summing to 83 s.", "r²SCAN single point, 15 runs: from 8 s (4 atoms, 576 k-points, light settings) to 51 s (8 atoms, 864 k-points, spin-polarised) on 4 vCPUs (Intel Xeon), summing to 5.5 min.", "r²SCAN single point (8 atoms, 1,936 k-points, spin-polarised): 13 s on 16 vCPUs (AMD EPYC).", "r²SCAN single point with band energies (8 atoms, 864 k-points, bands at 207 k-points, spin-polarised): 10 s on 16 vCPUs (AMD EPYC).", "Together these used 71 vCPU-minutes."]}}